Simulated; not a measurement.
{"material": "amorphous SiO₂/largely crystalline HfO₂ with an oxide layer of 75% Y and 25% Tl", "family": "dipole layers between amorphous silica and largely crystalline hafnia", "design": {"dopant": "Tl", "codopant": "Y", "share": 75}, "added_cations_1e14_per_cm2": {"Tl": 1.81, "Y": 5.44}, "method": "Learned potentials made this structure. NEP89 quenched the two films, and PET-MAD relaxed them, and then, with every mass set to 25 u, melted the middle of the stack at 5000 K, held it at 3200 K for 4.5 ps, cooled it to 1400 K in 9 ps and then to 100 K, and relaxed it. r²SCAN at 500 eV (PAW, Γ point, dipole correction) then relaxed it for up to 12 steps, towards 0.12 eV/Å. Atoms tagged 0 stayed where the potentials put them, and those tagged 2 moved as one body. The undoped stacks' and crystalline oxides' values were calculated beforehand in the DFT code, with the same PAW files. A threshold shift is the vacuum step of a blank, which is the same stack with a layer of HfO₂, less this stack's.", "check_against_measurements": "This method missed its check: for six elements, differences between mean shifts were 0.32 V off, where 0.25 was allowed and predicting no change gives 0.44. That supports a large change's direction, and not its size. The other quantities are unchecked. No measured shift was compared for Tl. Measured with Y alone, in other stacks: −0.14 V for 0.1 nm of its oxide, and −0.22 V for 0.7 nm (Zheng et al., IEEE Transactions on Electron Devices, 2022).", "limits": "There is no silicon channel, gate metal or fixed charge, and the layer was put at the interface by hand. The potentials have no explicit long-range electrostatics. PET-MAD's energies favour large dipoles more than r²SCAN's do, so it probably exaggerates differences between layers. The slab's free faces can set its gap. The melt's height is fixed by an assumed volume for each oxide, which the added thickness mostly repeats.", "note": "This is one small glass. Its step scatters from glass to glass by 0.6 to 1.2 V, depending on the layer, so only the mean of many is a prediction. A state's shares are as the DFT code divides it among the atoms, and another division would give other shares.", "zero_of_the_shifts": "The blank only adds HfO₂ to HfO₂, which should shift nothing, yet its vacuum step lies 0.26 ± 0.05 V from that of the stack with no layer, for an unknown cause. So the zero of these shifts is unsure by about that much, and those from the blank were mostly more negative than the measured ones.", "threshold_shift_of_all_cells_V": {"mean": -0.614, "standard_error": 0.071, "cells": 126, "mean_from_the_stack_with_no_layer": -0.345}, "r2SCAN": {"vacuum_step_hafnia_less_silica_eV": -1.147, "slab_gap_eV": 4.222, "highest_filled_state_shares": {"Si": 0.0, "O": 0.95, "Hf": 0.04, "Y": 0.0, "Tl": 0.0}, "lowest_empty_state_shares": {"Si": 0.01, "O": 0.41, "Hf": 0.13, "Y": 0.16, "Tl": 0.29}, "threshold_shift_V": -0.48, "largest_force_left_eV_per_angstrom": 0.067, "dopants": {"Tl": {"effective_coordination_number": 2.77, "oxygen_bond_angstrom": 2.504, "share_of_its_oxygens_on_Si": 0.67, "share_of_its_oxygens_on_Hf": 0.33}, "Y": {"effective_coordination_number": 5.44, "oxygen_bond_angstrom": 2.241, "share_of_its_oxygens_on_Si": 0.25, "share_of_its_oxygens_on_Hf": 0.82}}, "Si_O_Si_bridges": 44, "oxygens_on_one_Si": 8, "O_O_bonds": 0}, "structure_from_the_learned_potentials": {"cell_angstrom": [10.5, 10.5, 29.0], "elements": "Si Si O O Si O O Si O Si Si Si O O O O Si Si O O O O Si O O O O O Si O Si O O O O O Si O Si O Si O O O O O O O O O Si O Si Si Si Si O Si O O O O O Si Si O O O O O O Si O O O O O O Hf O O O O O Hf O O Hf O Hf O O Hf O O O Hf Hf O Hf Hf O O Hf O O O O Hf Hf O Hf Hf Hf O O O O Hf O O O O O O O Hf O Hf Hf O O Hf O O O O Hf Hf Hf O Hf O O Y O Y O O O O Tl Y O Y O Y Y Tl O O O", "tags": "100111101110010111010010101001011010100111000111111010001110000100111010112212212112222221111121121222211212222121211112221111112122212121211122111111111111111111", "positions_angstrom": [[9.65, 5.995, 11.117], [10.06, 7.42, 6.255], [2.42, 7.739, 7.394], [3.717, 8.039, 9.666], [1.548, 0.329, 14.851], [0.678, 3.461, 9.425], [6.125, 5.494, 10.139], [6.4, 3.985, 6.802], [5.595, 10.338, 10.755], [2.397, 1.395, 12.052], [8.167, 2.293, 11.469], [7.18, 6.887, 5.949], [9.618, 8.591, 7.307], [3.953, 1.085, 12.431], [2.889, 2.609, 8.318], [0.624, 9.44, 9.645], [0.558, 3.451, 11.037], [7.343, 4.556, 9.606], [6.654, 5.325, 5.859], [0.323, 4.968, 11.568], [2.307, 5.9, 5.598], [6.117, 7.909, 5.218], [4.841, 5.029, 11.055], [0.992, 3.598, 6.792], [3.977, 4.188, 9.99], [8.722, 7.001, 5.389], [1.799, 7.713, 11.444], [6.251, 1.048, 8.365], [8.091, 9.01, 7.672], [5.095, 4.127, 12.326], [3.432, 8.661, 8.244], [2.111, 0.694, 10.616], [1.512, 0.869, 13.318], [0.709, 1.144, 8.239], [7.268, 3.189, 10.436], [4.889, 4.062, 7.371], [9.435, 8.045, 13.284], [2.571, 5.163, 8.072], [4.986, 8.916, 5.843], [10.204, 8.977, 12.177], [1.576, 0.148, 9.188], [0.08, 0.473, 15.563], [0.806, 8.001, 5.351], [0.138, 6.085, 7.016], [6.625, 2.439, 6.22], [5.678, 9.841, 13.567], [7.91, 0.858, 10.758], [10.141, 7.214, 10.199], [9.78, 2.541, 11.4], [8.686, 5.247, 10.112], [3.395, 7.746, 11.19], [2.778, 10.134, 8.236], [0.452, 8.423, 10.853], [1.266, 2.675, 8.126], [3.678, 4.028, 8.438], [6.469, 0.862, 6.741], [4.059, 6.356, 11.594], [4.874, 10.226, 12.229], [7.726, 2.579, 12.979], [7.447, 4.266, 8.001], [7.717, 10.283, 6.684], [4.834, 8.659, 7.45], [3.55, 8.438, 5.157], [6.818, 0.229, 9.736], [1.484, 5.181, 6.846], [7.299, 7.582, 7.434], [1.891, 2.922, 11.819], [7.656, 9.45, 9.162], [5.378, 1.033, 16.406], [5.354, 0.035, 5.816], [3.865, 8.951, 12.117], [2.321, 7.546, 5.779], [5.234, 4.028, 15.702], [4.594, 7.855, 15.461], [3.724, 4.383, 23.792], [6.17, 7.878, 23.84], [5.188, 0.879, 19.832], [6.489, 6.126, 22.028], [7.606, 0.878, 22.308], [7.861, 8.011, 20.094], [3.768, 6.122, 21.832], [7.953, 2.483, 18.062], [2.647, 7.902, 20.204], [9.023, 9.625, 21.831], [7.607, 4.377, 22.314], [8.977, 7.878, 23.789], [3.723, 0.878, 23.783], [2.358, 7.875, 22.31], [6.165, 0.873, 23.833], [1.488, 4.374, 18.322], [2.619, 4.26, 16.492], [5.454, 6.225, 17.953], [9.23, 9.646, 19.706], [6.498, 6.228, 14.005], [8.971, 0.88, 23.784], [7.228, 8.148, 16.299], [1.384, 7.828, 18.613], [10.271, 6.125, 23.417], [2.776, 9.46, 18.073], [2.358, 4.377, 22.314], [5.023, 9.623, 23.411], [6.488, 2.628, 22.026], [1.243, 9.626, 22.03], [6.537, 0.909, 18.302], [2.625, 4.397, 20.054], [6.168, 4.373, 23.843], [7.839, 0.858, 20.141], [9.017, 2.631, 21.832], [5.02, 6.124, 23.419], [2.355, 0.878, 22.312], [3.768, 2.634, 21.833], [9.38, 6.059, 19.719], [7.609, 7.875, 22.313], [4.075, 2.652, 19.813], [1.239, 6.125, 22.023], [10.359, 0.847, 19.759], [2.841, 2.498, 18.231], [5.205, 7.863, 19.91], [9.289, 2.605, 19.628], [8.975, 4.383, 23.789], [3.771, 9.623, 21.827], [1.238, 2.626, 22.022], [2.667, 0.793, 20.168], [5.429, 9.544, 18.088], [0.226, 2.773, 17.909], [7.973, 4.341, 20.176], [4.031, 2.622, 16.52], [8.071, 6.23, 18.221], [10.27, 9.625, 23.419], [4.124, 6.167, 19.74], [0.92, 7.873, 23.839], [0.914, 0.878, 23.841], [5.02, 2.626, 23.418], [5.159, 4.45, 19.98], [0.918, 4.374, 23.84], [8.017, 9.837, 18.041], [3.727, 7.876, 23.782], [4.052, 9.623, 19.731], [10.269, 2.626, 23.416], [6.723, 7.879, 18.357], [2.621, 1.213, 15.805], [6.382, 8.069, 14.484], [6.494, 9.624, 22.02], [9.017, 6.128, 21.831], [6.743, 4.422, 18.408], [5.322, 2.745, 18.146], [4.11, 5.89, 16.246], [2.86, 6.35, 18.118], [10.426, 7.866, 20.016], [9.064, 6.642, 12.503], [0.098, 9.29, 17.911], [1.986, 7.076, 14.202], [1.362, 0.822, 18.221], [10.297, 7.794, 14.638], [4.068, 9.791, 16.196], [10.454, 4.32, 19.845], [6.45, 4.11, 13.84], [9.236, 9.17, 16.098], [9.756, 2.87, 15.568], [2.202, 9.369, 14.992], [0.355, 6.123, 18.121], [8.2, 8.871, 13.896]]}, "structure_after_r2SCAN": {"cell_angstrom": [10.5, 10.5, 29.0], "elements": "Si Si O O Si O O Si O Si Si Si O O O O Si Si O O O O Si O O O O O Si O Si O O O O O Si O Si O Si O O O O O O O O O Si O Si Si Si Si O Si O O O O O Si Si O O O O O O Si O O O O O O Hf O O O O O Hf O O Hf O Hf O O Hf O O O Hf Hf O Hf Hf O O Hf O O O O Hf Hf O Hf Hf Hf O O O O Hf O O O O O O O Hf O Hf Hf O O Hf O O O O Hf Hf Hf O Hf O O Y O Y O O O O Tl Y O Y O Y Y Tl O O O", "tags": "100111101110010111010010101001011010100111000111111010001110000100111010112212212112222221111121121222211212222121211112221111112122212121211122111111111111111111", "positions_angstrom": [[9.676, 6.0, 11.038], [10.06, 7.42, 6.255], [2.42, 7.739, 7.394], [3.746, 8.022, 9.65], [1.578, 0.412, 14.739], [0.679, 3.49, 9.401], [6.161, 5.493, 10.151], [6.4, 3.985, 6.802], [5.63, 10.376, 10.752], [2.402, 1.448, 11.98], [8.224, 2.265, 11.443], [7.18, 6.887, 5.949], [9.618, 8.591, 7.307], [3.949, 1.135, 12.36], [2.889, 2.609, 8.318], [0.662, 9.412, 9.582], [0.579, 3.478, 11.012], [7.362, 4.547, 9.601], [6.654, 5.325, 5.859], [0.328, 4.986, 11.556], [2.307, 5.9, 5.598], [6.117, 7.909, 5.218], [4.869, 5.03, 11.059], [0.992, 3.598, 6.792], [4.002, 4.207, 9.981], [8.722, 7.001, 5.389], [1.839, 7.711, 11.422], [6.251, 1.048, 8.365], [8.091, 9.01, 7.672], [5.128, 4.118, 12.321], [3.432, 8.661, 8.244], [2.102, 0.722, 10.571], [1.486, 0.918, 13.205], [0.709, 1.144, 8.239], [7.31, 3.189, 10.445], [4.889, 4.062, 7.371], [9.414, 8.083, 13.144], [2.571, 5.163, 8.072], [4.986, 8.916, 5.843], [10.228, 8.985, 12.059], [1.576, 0.149, 9.165], [0.137, 0.594, 15.485], [0.806, 8.001, 5.351], [0.138, 6.085, 7.016], [6.625, 2.439, 6.22], [5.633, 9.954, 13.574], [7.977, 0.853, 10.693], [10.226, 7.174, 10.103], [9.83, 2.537, 11.378], [8.725, 5.234, 10.04], [3.435, 7.75, 11.179], [2.778, 10.134, 8.236], [0.503, 8.391, 10.779], [1.266, 2.675, 8.126], [3.678, 4.028, 8.438], [6.469, 0.862, 6.741], [4.103, 6.366, 11.6], [4.871, 10.285, 12.199], [7.771, 2.507, 12.95], [7.447, 4.266, 8.001], [7.717, 10.283, 6.684], [4.834, 8.659, 7.45], [3.55, 8.438, 5.157], [6.841, 0.234, 9.721], [1.484, 5.181, 6.846], [7.299, 7.582, 7.434], [1.944, 2.986, 11.752], [7.647, 9.433, 9.158], [5.474, 1.123, 16.178], [5.354, 0.035, 5.816], [3.906, 8.977, 12.076], [2.321, 7.546, 5.779], [5.427, 4.097, 15.61], [4.632, 7.917, 15.263], [3.852, 4.468, 23.55], [6.298, 7.963, 23.598], [5.305, 0.951, 19.63], [6.617, 6.211, 21.785], [7.734, 0.963, 22.065], [7.984, 8.1, 19.866], [3.896, 6.208, 21.589], [8.081, 2.553, 17.798], [2.765, 7.976, 19.96], [9.151, 9.71, 21.588], [7.735, 4.462, 22.071], [9.105, 7.963, 23.546], [3.851, 0.964, 23.54], [2.486, 7.96, 22.067], [6.293, 0.958, 23.59], [1.617, 4.467, 18.092], [2.753, 4.328, 16.25], [5.561, 6.316, 17.736], [9.354, 9.726, 19.474], [6.537, 6.264, 13.891], [9.099, 0.965, 23.542], [7.285, 8.235, 16.098], [1.494, 7.908, 18.38], [10.399, 6.211, 23.174], [2.873, 9.545, 17.84], [2.486, 4.462, 22.072], [5.151, 9.709, 23.169], [6.616, 2.713, 21.783], [1.371, 9.712, 21.787], [6.637, 0.982, 18.098], [2.749, 4.489, 19.819], [6.296, 4.458, 23.601], [7.954, 0.954, 19.896], [9.145, 2.716, 21.589], [5.148, 6.209, 23.177], [2.483, 0.963, 22.07], [3.896, 2.719, 21.591], [9.496, 6.139, 19.475], [7.737, 7.96, 22.071], [4.193, 2.731, 19.588], [1.367, 6.21, 21.78], [10.47, 0.935, 19.513], [2.95, 2.587, 18.01], [5.319, 7.951, 19.688], [9.407, 2.698, 19.391], [9.103, 4.468, 23.547], [3.899, 9.708, 21.585], [1.366, 2.711, 21.78], [2.782, 0.876, 19.924], [5.528, 9.638, 17.858], [0.342, 2.876, 17.68], [8.097, 4.419, 19.911], [4.144, 2.694, 16.326], [8.177, 6.33, 17.988], [10.398, 9.71, 23.176], [4.239, 6.248, 19.502], [1.048, 7.959, 23.597], [1.042, 0.963, 23.599], [5.148, 2.711, 23.176], [5.282, 4.538, 19.731], [1.046, 4.459, 23.597], [8.113, 9.912, 17.823], [3.855, 7.962, 23.539], [4.152, 9.711, 19.491], [10.397, 2.712, 23.174], [6.816, 7.962, 18.161], [2.702, 1.291, 15.619], [6.425, 8.117, 14.325], [6.622, 9.71, 21.777], [9.145, 6.213, 21.589], [6.844, 4.504, 18.136], [5.446, 2.797, 17.95], [4.245, 5.948, 16.016], [2.964, 6.411, 17.875], [10.555, 7.94, 19.793], [9.034, 6.678, 12.378], [0.182, 9.359, 17.704], [1.938, 7.109, 14.156], [1.462, 0.904, 17.97], [10.249, 7.821, 14.508], [4.167, 9.88, 15.941], [10.586, 4.409, 19.615], [6.593, 4.138, 13.751], [9.29, 9.286, 15.93], [9.632, 2.947, 15.554], [2.194, 9.437, 14.881], [0.461, 6.202, 17.88], [8.194, 8.966, 13.684]]}, "run_times": ["melt and quench of 2 cells with the learned potential PET-MAD, 64 runs (162 atoms): 1,993 to 5,493 s each on 4 vCPUs (AMD EPYC, Intel Xeon).", "r²SCAN relaxation, 126 runs (162 atoms): 98 to 1,571 s each on 16 vCPUs (AMD EPYC, Intel Xeon).", "HSE06 single point, 3 runs (162 atoms): 834 to 1,563 s each on 16 vCPUs (Intel Xeon)."]}